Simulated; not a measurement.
{"formula": "ZnBeS2", "space_group": "Pmn2_1", "property": "Bader charges", "method": {"name": "r²SCAN, with Bader's analysis of the density", "program": "our DFT code", "known_error": "In our tests on over 100 crystals, our DFT code's and VASP's mean charges of an element differed by 0.01 e in the median, and by about 0.3 e at most, in perchlorates, where our DFT code's match a calculation with all the electrons."}, "notes": ["Sites are numbered by element in the order of the structure's list, and are given only where an element's atoms differ by 0.05 e or more.", "A Bader charge is not an oxidation state: in a salt it's usually smaller, and in an alloy it also counts how the atoms share the space.", "Our own script averages the atoms' charges, and gives any maximum of the density on a bond between two like atoms of a non-metal or metalloid to those atoms.", "The remaining notes are on the crystal's structure and ground state.", "The gap in r²SCAN is typically 20 to 30% too narrow, by our tests."], "values": {"mean_charges_e": {"Zn": 0.96, "Be": 1.68, "S": -1.32}, "charges_of_unlike_sites_e": {"S1": -1.49, "S2": -1.15}, "mean_basin_volumes_Å3": {"Zn": 12.6, "Be": 2.1, "S": 26.3}}, "structure": {"cell": {"a": 3.614, "b": 7.277, "c": 5.126}, "sites": [["Zn", "2a", 0, 0.1368, 0], ["Be", "2a", 0, 0.6152, 0.0033], ["S", "2a", 0, 0.393, 0.2715], ["S", "2a", 0, 0.859, 0.2216]], "relaxed_in": "r²SCAN", "starting_structure": "a calculated one from the Alexandria database"}, "ground_state": {"method": "r²SCAN", "program": "our DFT code", "energy_above_hull_meV_per_atom": 25, "magnetic_order": "none"}, "run_times": {"this_property": ["Our DFT code, r²SCAN single point with Bader charges (8 atoms, 280 k-points): 17 s on 4 vCPUs (AMD EPYC)."]}}